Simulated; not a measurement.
{"formula": "ZnTiF6", "space_group": "Fm-3m", "property": "large polarons", "method": {"name": "r²SCAN, by Fröhlich's model and Feynman's solution of it, from the band masses, the Born charges and the vibrations at Γ", "program": "dft", "known_error": "In our tests on six simple semiconductors and halides, the electrons' coupling lay within 20% of the value that follows from measurements in five (listed by Devreese, arXiv:cond-mat/0004497) and was half of it in CuCl (whose measured phonon we took from memory), and holes, edges of d or f bands and compounds of Pb, Bi or Po weren't tested."}, "notes": ["Masses are in electron masses, at the polar phonons' energy from each band edge, and α is the Fröhlich coupling. The model leaves out short-range forces, which can trap a carrier whatever its α.", "Here k is in the reciprocal vectors of the cell that is given.", "The remaining notes are on the crystal's structure and ground state.", "The gap of a halide in r²SCAN is typically 25 to 35% too narrow, by our tests."], "caution": "Some of these results are doubtful; see the notes after them.", "structure": {"cell": {"a": 7.756}, "sites": [["Zn", "4a", 0, 0, 0], ["Ti", "4b", 0.5, 0.5, 0.5], ["F", "24e", 0.2591, 0, 0]], "relaxed_in": "r²SCAN", "starting_structure": "a calculated one from the Open Quantum Materials Database"}, "values": {"electron_frohlich_coupling": null, "electron_polaron_binding_meV": null, "electron_polaron_mass_m_e": null, "hole_frohlich_coupling": null, "hole_polaron_binding_meV": null, "hole_polaron_mass_m_e": null, "mean_longitudinal_polar_phonon_meV": null}, "ground_state": {"method": "r²SCAN", "program": "dft", "energy_above_hull_meV_per_atom": 8, "magnetic_order": "none"}, "notes_on_the_results": {"notes": ["A vibration at Γ is imaginary, at 44i cm⁻¹, so the crystal would distort. That vibration's kinetic energy is 100% F.", "ε∞ is 2.37. What follows is for the undistorted crystal, and leaves out any vibration that stays imaginary with the long wave's own field. By the others, 1/ε∞ − 1/ε₀, as a mean over directions, is 0.295. The longitudinal polar modes that screen most lie between 31 and 89 meV. Of all this, only ε∞ counts as a value.", "Electrons, at L: the conductivity mass is 16, and α uses ⟨√m⟩² = 20. Summed over the polar modes, α is 20.77, and with a mean phonon of 59 meV the length √(ħ/2mω) is 1.8 Å. The polaron is bound by 2870 meV, and its mass is 130000. With the band's anisotropy, the coupling is taken to add to the polaron's mass as α = 26.01 would in a round band. By direction and band, the masses run from about 11 to 120 or more, so one mass stands for them only roughly. The polaron's binding and mass are unsure, since so strongly coupled a carrier may well trap itself and hop, which a large polaron's model doesn't describe. None of these numbers for the electrons counts as a value, since the crystal would distort, and since in r²SCAN another valley at a point near k = (0.01, 0, 0), or a flat stretch of the band, lies within 0.05 eV of their edge, and the model leaves that out.", "Holes, at L: the conductivity mass is 1.3, and α uses ⟨√m⟩² = 2.1, over 2 bands. Summed over the polar modes, α is 6.63, and with a mean phonon of 59 meV the length √(ħ/2mω) is 5.6 Å. The polaron is bound by 447 meV, and its mass is 9.7. The bands' mixing, which is left out, would make the polaron heavier. By direction and band, the masses run from about 0.64 to 28 or more, so one mass stands for them only roughly. The polaron's binding and mass are unsure, since so strongly coupled a carrier may well trap itself and hop, which a large polaron's model doesn't describe. None of these numbers for the holes counts as a value, since the crystal would distort.", "The remaining notes are on the crystal's structure and ground state.", "The crystal lies 8 meV per atom above another structure of this formula, one from the Materials Project in space group R-3."]}, "run_times": {"this_property": ["r²SCAN DFPT Γ-point phonons, permittivity and Born charges with their ground state (8 atoms, 5×5×5 k-mesh, further k-points of its own for the field's response): 38 s on 4 vCPUs (Intel Xeon).", "r²SCAN single point with band energies, 3 runs (8 atoms, 5×5×5 k-mesh): from 4 s (bands at 2 k-points) to 6 s (bands at 35 k-points) on 4 vCPUs (Intel Xeon), summing to 15 s.", "Together these used 3.5 vCPU-minutes."]}}